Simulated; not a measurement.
{"formula": "Mg2Pt4Ga3", "space_group": "Cmce", "property": "Bader charges", "method": {"name": "r²SCAN, with Bader's analysis of the density", "program": "our DFT code", "known_error": "In our tests on over 100 crystals, our DFT code's and VASP's mean charges of an element differed by 0.01 e in the median, and by about 0.3 e at most, in perchlorates, where our DFT code's match a calculation with all the electrons."}, "notes": ["Sites are numbered by element in the order of the structure's list, and are given only where an element's atoms differ by 0.05 e or more.", "A Bader charge is not an oxidation state: in a salt it's usually smaller, and in an alloy it also counts how the atoms share the space.", "Our own script averages the atoms' charges, and gives any maximum of the density on a bond between two like atoms of a non-metal or metalloid to those atoms.", "Electrons between the atoms, as in an electride, count as an atom's unless the density has a maximum there.", "The values leave out spin–orbit coupling."], "values": {"mean_charges_e": {"Mg": 1.64, "Pt": -1.31, "Ga": 0.65}, "charges_of_unlike_sites_e": {"Pt1": -1.27, "Pt2": -1.34}, "mean_basin_volumes_Å3": {"Mg": 6.2, "Pt": 24.6, "Ga": 12.6}}, "structure": {"cell": {"a": 5.567, "b": 14.95, "c": 7.148}, "sites": [["Mg", "8f", 0, 0.0943, 0.4046], ["Pt", "8e", 0.25, 0.4351, 0.25], ["Pt", "8f", 0, 0.1731, 0.0343], ["Ga", "4a", 0, 0, 0], ["Ga", "8e", 0.25, 0.2646, 0.25]], "relaxed_in": "r²SCAN", "starting_structure": "a calculated one from the Alexandria database"}, "ground_state": {"method": "r²SCAN", "program": "our DFT code", "energy_above_hull_meV_per_atom": 21, "magnetic_order": "none"}, "run_times": {"this_property": ["Our DFT code, r²SCAN single point with Bader charges (18 atoms, 320 k-points): 28 s on 16 vCPUs (AMD EPYC)."]}}